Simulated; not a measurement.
{"formula": "Pb3Ga3Ge2SbO14", "space_group": "P321", "property": "Mössbauer parameters", "of": {"nucleus": "121Sb"}, "method": {"name": "r²SCAN", "program": "dft", "known_error": "In our tests its isomer shifts missed 16 measured ones by 0.5 mm/s on average, and its quadrupole couplings missed 83 measured ones of various elements, three of them Sb's, by 10% in the median."}, "notes": ["The parameters are for atoms at rest. Velocities are for the γ ray of 37.13 keV. The coupling is eQVzz, for the ground level's tabulated quadrupole moment Q of −543 mb (Stone, IAEA, INDC(NDS)-0833, 2021).", "The isomer shift is against InSb, from the density at the nucleus by a straight line that is fitted to the measured shifts of 16 sites. In our tests that line put InSb itself at +0.47 mm/s, and not at zero. How well it ranks similar crystals hasn't been tested.", "Spin–orbit coupling is left out, which can move the gradients at and beside Pb and Sb. In our tests it moved some heavy elements' by next to nothing, and Bi's in Bi₂Se₃ by over half.", "The remaining notes are on the crystal's structure and ground state.", "The gap in r²SCAN is typically 20 to 30% too narrow, by our tests.", "With spin–orbit coupling a gap in r²SCAN is usually too narrow, so it needn't be nearer the real one than the gap without."], "values": {"sites": {"Sb": {"isomer_shift_mm_per_s": 8.19, "quadrupole_coupling_mm_per_s": 1.64, "Vzz_1e21_V_per_m2": -3.74, "asymmetry": 0, "Vzz_axis": "along c"}}}, "structure": {"cell": {"a": 8.465, "c": 5.126}, "sites": [["Pb", "3e", 0.4207, 0, 0], ["Ga", "3f", 0.7523, 0, 0.5], ["Ge", "2d", "1/3", "2/3", 0.4758], ["Sb", "1a", 0, 0, 0], ["O", "2d", "1/3", "2/3", 0.8114], ["O", "6g", 0.0903, 0.2164, 0.7692], ["O", "6g", 0.1655, 0.7041, 0.3308]], "relaxed_in": "r²SCAN", "starting_structure": "a calculated one from the Materials Cloud three-dimensional crystals database, as copied in the data set Massive Atomic Diversity"}, "ground_state": {"method": "r²SCAN", "program": "dft", "energy_above_hull_meV_per_atom": 0, "magnetic_order": "none"}, "notes_on_the_results": {"notes": ["By Löwdin's projections, Sb's valence shell holds 0.97 s and 1.75 p electrons, of which the p orbital along the axis of Vzz holds 0.59 electrons, and the two across it 0.58 each on average. These counts move charge from anions to cations, so they compare only between sites with like neighbours, and to about 0.03 electron. In our tests an imbalance of under 0.2 electron followed the gradient poorly. In a few test crystals an s electron was worth about −19 mm/s of shift, and a p electron +1."]}, "run_times": {"this_property": ["r²SCAN single point with electric field gradients (23 atoms, 180 k-points): 14 s on 16 vCPUs (AMD EPYC).", "r²SCAN single point (23 atoms, 180 k-points): 16 s on 16 vCPUs (AMD EPYC).", "Together these used 8.0 vCPU-minutes."]}}